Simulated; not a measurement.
{"material": "amorphous SiO₂/largely crystalline HfO₂ with an oxide layer of 75% Ca and 25% Mg", "family": "dipole layers between amorphous silica and largely crystalline hafnia", "design": {"dopant": "Ca", "codopant": "Mg", "share": 25}, "added_cations_1e14_per_cm2": {"Ca": 5.44, "Mg": 1.81}, "method": "Learned potentials made this structure. NEP89 quenched the two films, and PET-MAD relaxed them, and then, with every mass set to 25 u, melted the middle of the stack at 5000 K, held it at 3200 K for 4.5 ps, cooled it to 1400 K in 9 ps and then to 100 K, and relaxed it. r²SCAN at 500 eV (PAW, Γ point, dipole correction) then relaxed it for up to 12 steps, towards 0.12 eV/Å. Atoms tagged 0 stayed where the potentials put them, and those tagged 2 moved as one body. The undoped stacks' and crystalline oxides' values were calculated beforehand in the DFT code, with the same PAW files. A threshold shift is the vacuum step of a blank, which is the same stack with a layer of HfO₂, less this stack's.", "check_against_measurements": "This method missed its check: for six elements, differences between mean shifts were 0.32 V off, where 0.25 was allowed and predicting no change gives 0.44. That supports a large change's direction, and not its size. The other quantities are unchecked. No measured shift was compared for Ca.", "limits": "There is no silicon channel, gate metal or fixed charge, and the layer was put at the interface by hand. The potentials have no explicit long-range electrostatics. PET-MAD's energies favour large dipoles more than r²SCAN's do, so it probably exaggerates differences between layers. The slab's free faces can set its gap. The melt's height is fixed by an assumed volume for each oxide, which the added thickness mostly repeats.", "note": "This is one small glass. Its step scatters from glass to glass by 0.6 to 1.2 V, depending on the layer, so only the mean of many is a prediction. A state's shares are as the DFT code divides it among the atoms, and another division would give other shares.", "zero_of_the_shifts": "The blank only adds HfO₂ to HfO₂, which should shift nothing, yet its vacuum step lies 0.26 ± 0.05 V from that of the stack with no layer, for an unknown cause. So the zero of these shifts is unsure by about that much, and those from the blank were mostly more negative than the measured ones.", "threshold_shift_of_all_cells_V": {"mean": -0.756, "standard_error": 0.079, "cells": 127, "mean_from_the_stack_with_no_layer": -0.495}, "r2SCAN": {"vacuum_step_hafnia_less_silica_eV": -1.469, "slab_gap_eV": 4.521, "highest_filled_state_shares": {"O": 0.95, "Si": 0.0, "Hf": 0.05, "Ca": 0.0, "Mg": 0.0}, "lowest_empty_state_shares": {"O": 0.44, "Si": 0.02, "Hf": 0.52, "Ca": 0.02, "Mg": 0.0}, "threshold_shift_V": -0.475, "largest_force_left_eV_per_angstrom": 0.117, "dopants": {"Ca": {"effective_coordination_number": 4.42, "oxygen_bond_angstrom": 2.321, "share_of_its_oxygens_on_Si": 0.45, "share_of_its_oxygens_on_Hf": 0.7}, "Mg": {"effective_coordination_number": 4.62, "oxygen_bond_angstrom": 2.024, "share_of_its_oxygens_on_Si": 0.5, "share_of_its_oxygens_on_Hf": 0.6}}, "Si_O_Si_bridges": 38, "oxygens_on_one_Si": 19, "O_O_bonds": 0}, "structure_from_the_learned_potentials": {"cell_angstrom": [10.5, 10.5, 29.0], "elements": "O O O O O Si Si O Si Si Si Si O O O O O O Si O O O Si O Si Si O Si Si O O O O O O Si O O O O Si O O O O Si Si Si O O O Si Si Si O O O O O O O Si O O O Si O O Si Si O O Hf Hf O Hf Hf O Hf O O O O O Hf O O O O Hf O O Hf Hf Hf Hf Hf O Hf O O Hf Hf O O O O O O O O Hf O O Hf O Hf O O O O O Hf O O Hf O O O O O Hf O O O O Hf O Hf O O O Hf O O O Ca Ca Ca Ca O Ca O O O O Mg Ca Mg O", "tags": "1110001010101101001111000100110001011100111010110101001111011100011100002121211222111211111221211111222121112222222222212111111221222111211212221111111111111111", "positions_angstrom": [[8.999, 10.117, 10.664], [1.627, 7.61, 10.317], [1.486, 9.692, 14.068], [3.056, 2.138, 5.496], [9.836, 2.84, 7.789], [6.588, 8.017, 8.746], [2.017, 8.198, 14.252], [6.633, 6.939, 7.541], [2.908, 8.228, 9.581], [5.746, 5.693, 7.053], [0.498, 6.349, 16.066], [9.728, 3.36, 6.234], [10.241, 8.298, 8.976], [6.331, 8.851, 15.418], [7.892, 8.933, 8.591], [9.911, 1.438, 12.292], [4.562, 0.267, 6.663], [6.863, 2.815, 7.729], [6.377, 6.213, 11.445], [2.158, 1.023, 12.002], [9.268, 3.867, 13.872], [6.53, 7.154, 10.123], [1.737, 2.535, 6.33], [1.404, 1.349, 7.406], [3.181, 6.99, 6.909], [0.246, 6.916, 9.775], [0.522, 5.616, 8.738], [4.098, 9.515, 7.53], [10.336, 2.844, 13.301], [4.983, 8.63, 13.138], [2.936, 9.624, 8.682], [5.341, 8.984, 8.419], [10.031, 4.957, 6.36], [0.788, 3.359, 12.071], [1.696, 6.51, 6.508], [1.03, 1.871, 11.387], [3.945, 8.45, 10.792], [5.466, 2.818, 10.067], [3.284, 7.019, 8.544], [5.412, 4.876, 8.415], [5.568, 0.102, 18.683], [0.576, 1.742, 9.876], [3.195, 8.107, 15.359], [1.871, 3.975, 7.098], [7.28, 6.964, 12.582], [6.883, 3.196, 6.134], [6.386, 3.042, 11.373], [4.862, 2.249, 14.129], [3.531, 8.483, 6.407], [7.674, 2.034, 11.159], [0.426, 2.668, 5.374], [4.052, 7.698, 12.209], [5.512, 3.273, 8.529], [0.095, 1.511, 8.361], [9.852, 6.502, 11.006], [9.414, 5.922, 16.008], [6.819, 4.632, 11.395], [0.734, 7.253, 14.705], [6.562, 4.777, 6.004], [4.738, 0.626, 14.358], [7.858, 10.497, 12.956], [9.233, 9.529, 9.142], [9.449, 0.382, 8.264], [4.343, 6.039, 6.329], [8.344, 2.953, 5.526], [8.5, 0.758, 11.686], [5.663, 2.567, 12.714], [4.821, 6.268, 11.952], [0.892, 5.282, 7.2], [4.426, 1.811, 6.287], [4.299, 2.592, 7.71], [5.72, 2.302, 5.439], [7.471, 1.781, 23.196], [0.411, 2.876, 19.524], [2.218, 0.638, 23.616], [0.497, 8.15, 19.439], [3.97, 1.788, 23.196], [7.639, 6.478, 18.039], [9.12, 0.183, 18.052], [2.215, 5.891, 23.624], [0.467, 3.041, 21.617], [9.218, 8.331, 23.565], [3.652, 4.048, 17.793], [7.98, 8.944, 17.712], [3.816, 2.967, 19.498], [5.722, 0.637, 23.619], [7.912, 3.752, 17.694], [2.626, 7.439, 12.935], [3.821, 6.7, 17.856], [7.682, 7.42, 16.237], [0.591, 1.661, 17.819], [0.465, 5.566, 21.809], [3.965, 7.041, 23.193], [2.092, 0.37, 18.198], [9.218, 9.699, 22.087], [7.596, 2.846, 19.423], [7.7, 7.896, 19.508], [9.206, 9.417, 19.969], [2.188, 5.512, 18.254], [5.693, 9.62, 19.975], [9.215, 5.889, 23.626], [0.467, 1.784, 23.196], [5.719, 9.702, 22.09], [5.727, 3.775, 19.804], [5.717, 5.893, 23.623], [2.398, 9.471, 19.728], [9.132, 4.12, 20.035], [2.229, 4.272, 19.973], [7.47, 0.316, 21.798], [5.717, 3.079, 23.57], [9.218, 3.076, 23.579], [2.217, 9.705, 22.087], [2.214, 8.332, 23.559], [0.467, 8.292, 21.606], [7.468, 7.038, 23.196], [0.467, 0.319, 21.801], [9.217, 4.448, 22.104], [7.477, 3.039, 21.617], [5.714, 8.334, 23.565], [5.77, 7.041, 19.722], [3.968, 8.293, 21.607], [4.347, 1.169, 18.709], [4.396, 9.622, 15.691], [5.606, 3.101, 15.272], [3.343, 2.798, 14.128], [6.944, 8.775, 13.522], [2.172, 6.943, 19.742], [7.472, 8.288, 21.609], [3.967, 5.565, 21.81], [6.945, 0.952, 18.514], [3.971, 0.319, 21.803], [5.718, 4.453, 22.101], [2.219, 3.079, 23.571], [9.233, 1.634, 19.517], [0.385, 4.337, 18.145], [2.903, 0.293, 16.392], [0.466, 7.04, 23.193], [0.577, 1.999, 14.447], [4.04, 7.961, 19.421], [9.216, 0.632, 23.617], [6.384, 6.012, 15.777], [7.47, 5.565, 21.809], [2.215, 4.452, 22.1], [3.969, 3.041, 21.614], [4.925, 9.428, 17.693], [9.47, 6.888, 19.652], [5.706, 5.416, 18.057], [3.789, 4.592, 15.433], [9.487, 6.315, 13.1], [10.322, 3.019, 16.315], [0.783, 7.02, 17.528], [7.487, 4.11, 15.457], [9.017, 0.944, 16.265], [1.631, 5.176, 16.035], [2.15, 1.764, 19.729], [0.419, 9.628, 17.986], [2.343, 1.056, 13.994], [9.848, 10.296, 14.591], [9.17, 5.319, 18.416], [8.632, 8.185, 14.513]]}, "structure_after_r2SCAN": {"cell_angstrom": [10.5, 10.5, 29.0], "elements": "O O O O O Si Si O Si Si Si Si O O O O O O Si O O O Si O Si Si O Si Si O O O O O O Si O O O O Si O O O O Si Si Si O O O Si Si Si O O O O O O O Si O O O Si O O Si Si O O Hf Hf O Hf Hf O Hf O O O O O Hf O O O O Hf O O Hf Hf Hf Hf Hf O Hf O O Hf Hf O O O O O O O O Hf O O Hf O Hf O O O O O Hf O O Hf O O O O O Hf O O O O Hf O Hf O O O Hf O O O Ca Ca Ca Ca O Ca O O O O Mg Ca Mg O", "tags": "1110001010101101001111000100110001011100111010110101001111011100011100002121211222111211111221211111222121112222222222212111111221222111211212221111111111111111", "positions_angstrom": [[9.083, 10.12, 10.672], [1.65, 7.629, 10.331], [1.845, 9.825, 14.168], [3.056, 2.138, 5.496], [9.836, 2.84, 7.789], [6.588, 8.017, 8.746], [2.387, 8.333, 14.358], [6.633, 6.939, 7.541], [2.937, 8.227, 9.59], [5.746, 5.693, 7.053], [0.952, 6.446, 16.182], [9.728, 3.36, 6.234], [10.251, 8.29, 8.973], [6.67, 8.815, 15.455], [7.892, 8.933, 8.591], [10.092, 1.468, 12.299], [4.562, 0.267, 6.663], [6.863, 2.815, 7.729], [6.554, 6.225, 11.462], [2.322, 1.061, 11.895], [9.536, 3.931, 13.898], [6.615, 7.172, 10.134], [1.737, 2.535, 6.33], [1.404, 1.349, 7.406], [3.181, 6.99, 6.909], [0.275, 6.92, 9.775], [0.522, 5.616, 8.738], [4.098, 9.515, 7.53], [10.563, 2.891, 13.294], [5.321, 8.702, 12.978], [2.936, 9.624, 8.682], [5.341, 8.984, 8.419], [10.031, 4.957, 6.36], [0.961, 3.386, 12.019], [1.696, 6.51, 6.508], [1.152, 1.892, 11.335], [4.022, 8.422, 10.758], [5.573, 2.813, 10.068], [3.284, 7.019, 8.544], [5.412, 4.876, 8.415], [6.081, 0.195, 18.81], [0.596, 1.753, 9.865], [3.613, 8.251, 15.406], [1.871, 3.975, 7.098], [7.489, 6.95, 12.592], [6.883, 3.196, 6.134], [6.543, 3.054, 11.339], [5.208, 2.251, 14.172], [3.531, 8.483, 6.407], [7.839, 2.047, 11.15], [0.426, 2.668, 5.374], [4.288, 7.751, 12.191], [5.512, 3.273, 8.529], [0.095, 1.511, 8.361], [9.916, 6.5, 11.024], [9.876, 5.997, 16.142], [6.969, 4.641, 11.344], [1.118, 7.415, 14.87], [6.562, 4.777, 6.004], [5.149, 0.633, 14.433], [8.088, 10.528, 13.017], [9.241, 9.523, 9.138], [9.449, 0.382, 8.264], [4.343, 6.039, 6.329], [8.344, 2.953, 5.526], [8.661, 0.782, 11.71], [5.857, 2.573, 12.694], [5.004, 6.286, 11.994], [0.892, 5.282, 7.2], [4.426, 1.811, 6.287], [4.299, 2.592, 7.71], [5.72, 2.302, 5.439], [7.992, 1.868, 23.316], [0.903, 2.98, 19.637], [2.74, 0.725, 23.736], [0.991, 8.219, 19.571], [4.492, 1.875, 23.316], [8.108, 6.582, 18.142], [9.629, 0.269, 18.172], [2.736, 5.978, 23.744], [0.989, 3.128, 21.737], [9.74, 8.418, 23.685], [4.147, 4.138, 17.898], [8.484, 9.031, 17.771], [4.328, 3.066, 19.624], [6.244, 0.724, 23.739], [8.393, 3.825, 17.828], [2.899, 7.578, 13.007], [4.316, 6.817, 17.969], [8.108, 7.471, 16.308], [1.082, 1.751, 17.952], [0.987, 5.653, 21.929], [4.487, 7.128, 23.313], [2.572, 0.464, 18.386], [9.74, 9.786, 22.207], [8.102, 2.93, 19.56], [8.194, 8.001, 19.603], [9.692, 9.504, 20.075], [2.689, 5.612, 18.371], [6.229, 9.711, 20.093], [9.737, 5.976, 23.746], [0.989, 1.871, 23.316], [6.241, 9.789, 22.211], [6.235, 3.874, 19.932], [6.239, 5.98, 23.743], [2.911, 9.56, 19.885], [9.642, 4.214, 20.143], [2.75, 4.381, 20.083], [7.992, 0.403, 21.918], [6.239, 3.166, 23.691], [9.74, 3.163, 23.699], [2.739, 9.792, 22.207], [2.736, 8.419, 23.679], [0.988, 8.379, 21.726], [7.99, 7.125, 23.316], [0.988, 0.406, 21.921], [9.739, 4.535, 22.224], [7.999, 3.126, 21.737], [6.236, 8.421, 23.685], [6.264, 7.138, 19.847], [4.49, 8.38, 21.727], [4.865, 1.262, 18.877], [4.806, 9.734, 15.853], [6.012, 3.122, 15.256], [3.68, 2.779, 14.241], [7.222, 8.764, 13.552], [2.67, 7.028, 19.862], [7.994, 8.375, 21.729], [4.488, 5.652, 21.93], [7.456, 1.042, 18.634], [4.493, 0.406, 21.923], [6.239, 4.54, 22.221], [2.741, 3.166, 23.691], [9.74, 1.721, 19.639], [0.893, 4.426, 18.239], [3.39, 0.393, 16.604], [0.988, 7.127, 23.313], [0.868, 2.064, 14.402], [4.544, 8.058, 19.549], [9.738, 0.72, 23.737], [6.856, 6.013, 15.896], [7.991, 5.652, 21.93], [2.736, 4.539, 22.22], [4.491, 3.128, 21.734], [5.457, 9.528, 17.813], [9.955, 6.976, 19.759], [6.188, 5.512, 18.192], [4.229, 4.6, 15.536], [9.702, 6.317, 13.131], [10.899, 3.069, 16.385], [1.262, 7.097, 17.651], [7.909, 4.07, 15.617], [9.522, 1.017, 16.369], [2.092, 5.281, 16.102], [2.653, 1.878, 19.87], [0.927, 9.712, 18.142], [2.629, 1.142, 13.846], [10.161, 10.337, 14.633], [9.65, 5.407, 18.5], [8.964, 8.17, 14.495]]}, "run_times": ["melt and quench of 2 cells with the learned potential PET-MAD, 64 runs (160 atoms): 1,933 to 5,438 s each on 4 vCPUs (AMD EPYC, Intel Xeon).", "r²SCAN relaxation, 127 runs (160 atoms): 93 to 488 s each on 16 vCPUs (AMD EPYC, Intel Xeon).", "HSE06 single point, 4 runs (160 atoms): 426 to 916 s each on 16 vCPUs (AMD EPYC, Intel Xeon)."]}